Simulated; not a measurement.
{"formula": "Dy2Fe2Si2C", "space_group": "C2/m", "property": "magnetic moments under pressure", "method": {"name": "r²SCAN, from cells of slightly less and more volume with the shape and atoms relaxed, at 0 K", "program": "our DFT code", "known_error": "In our tests of r²SCAN on three strongly magnetic metals, the net moment's fall with pressure was within 12% of the measured one in two of them, but three times too small in YFe₂, and in 29 crystals whose d ln m/d ln V was 1 or more, another meta-GGA found no magnetic order in half, and typically differed by a factor of two in the rest; none of those tests used our PAW files with 4f in the core."}, "notes": ["The remaining notes are on the crystal's structure and ground state.", "Dy is calculated as trivalent, with its 4f electrons held in the core, so their moment and levels are left out. Its PAW file is pslibrary's, regenerated with an added f projector that was set by agreement with VASP.", "r²SCAN can give a metal moments that are too large, or that the real one lacks, and can choose the wrong order."], "caution": "The crystal's structure or ground state is in some doubt; see the notes after the results.", "structure": {"cell": {"a": 10.674, "b": 3.93, "c": 6.788, "beta": 130.13}, "sites": [["Dy", "4i", 0.4415, 0, 0.7076], ["Fe", "4i", 0.2011, 0, 0.098], ["Si", "4i", 0.1589, 0, 0.7132], ["C", "2a", 0, 0, 0]], "relaxed_in": "r²SCAN", "starting_structure": "a calculated one from the Materials Project"}, "values": {"log_moment_slope_with_log_volume": 3.81, "hydrostatic_bulk_modulus_GPa": 108}, "ground_state": {"method": "r²SCAN", "program": "our DFT code", "energy_above_hull_meV_per_atom": 0, "magnetic_order_without_4f_moments": "antiferromagnetic"}, "notes_on_the_results": {"notes": ["With 2% less and more volume (steps of 0.02 in ln V), and the shape and atoms relaxed, in the same magnetic order, the pressure changes by +2.22 and −2.09 GPa, which is a bulk modulus of 108 GPa. Each 1% of volume changes a by 0.38%, b by 0.24% and c by 0.37%, and the angles too.", "The integral of the spin density's size, which is 0.57 μB per atom, changes by −8.35% when squeezed and by +6.90% when stretched, so d ln m/d ln V is 3.81.", "The remaining notes are on the crystal's structure and ground state.", "In its magnetic order, a distortion shifts atoms by up to 0.02 Å, which is averaged out in the structure that is given."]}, "run_times": {"this_property": ["Our DFT code, r²SCAN relaxation in a fixed cell, 11 runs (14 atoms, 486 k-points, spin-polarised): from 55 s (2 steps) to 1.8 min (4 steps) on 16 vCPUs (AMD EPYC), summing to 15 min."]}}